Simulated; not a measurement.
{"subject": "Diffusion of one W adatom on one layer of pseudomorphic Al on Ru(0001)", "series": ["Adatoms on one layer of pseudomorphic Al on Ru(0001), in which the adatom changes", "W adatoms on Ru(0001), with a pseudomorphic cap beneath them, in which the cap changes"], "substrate": "The cell has Al₁₆Ru₄₈ and one adatom, in 10.79 × 10.79 Å at 60°, and is 21.9 Å high. It was cut from the hcp crystal (a = 2.697 Å in r²SCAN+rVV10, and r²SCAN+rVV10's c/a of 1.577), with close-packed rows along x, and its lowest 32 atoms are held. The added element's arrangement is a chosen model, begun on the sites that continue the metal's own stacking, and wasn't compared with others, such as mixed, clustered or misfitted ones. The clean slab was relaxed in each semilocal method, also from one random shake, which found nothing lower by over 0.02 eV. No other reconstruction was tried, whatever the real face does.", "method": {"r²SCAN+rVV10": "Plane-wave PAW in the DFT code, with a cutoff of 450 eV (the middle of a smooth one), 3 × 3 k-points centred on Γ, Gaussian smearing of 0.15 eV extrapolated to zero, and a dipole correction. Spin is collinear, with a free moment. Each site and saddle is converged to 0.03 eV/Å on DFT's own forces, and each saddle's DFT curvature along its path is negative or nearly zero, unless a doubt says otherwise. Forces had an SCF tolerance of 1e-6 eV an atom, which is looser than the default. Each energy had the default, and the program's search for lower electronic states.", "PBEsol": "Converged in the same way at its own lattice constant (-0.2%), with a cutoff of 420 eV. Its points began at r²SCAN+rVV10's, and it had no search of its own for other sites or paths.", "RPBE": "Converged in the same way at its own lattice constant (+1.4%), with a cutoff of 420 eV. Its points began at r²SCAN+rVV10's, and it had no search of its own for other sites or paths.", "search": "The learned potential PET-MAD-S v1.6.0 and then PET-OMat-S v1.0.0, corrected to this case's 16 r²SCAN+rVV10 points, proposed the structures. From 6 unlike places it found 1 site and traced 2 paths between sites, and 3 exchanges with one surface atom, of which DFT followed the lowest if it came within about 0.6 eV of the hops. Every energy here is DFT's, but which sites a saddle joins, and the stability of each point in other directions, rest on that corrected potential. An exchange that DFT didn't follow can still end far below the adatom's lowest site.", "left_out": "The energies have no zero-point or thermal part, and no spin–orbit coupling. The cell is neutral, and the surface has no defects but those named."}, "known_errors": ["No measurement on a strained, capped, alloyed or partly covered metal was compared. Against 87 measured barriers on flat faces, mostly of metals, r²SCAN+rVV10's median error is 26% (0.08 eV), more often too high than too low, which misses our mark of 20%. Between cases that share an adatom or a substrate and differ by over 0.1 eV, it has the right order in 169 of 186 pairs, with a mean error of 47% of the mean difference. The measurements have errors too, and those of different laboratories sometimes differ severalfold. On the 67 that all three have, the median errors are 25% in r²SCAN+rVV10, 26% in PBEsol and 19% in RPBE.", "Against 26 measured adsorption energies of metal atoms, nearly all on metals, r²SCAN+rVV10's median error is 26% (0.53 eV; always guessing the measured median gives 15%), and it binds too strongly in 21. That misses our mark of 10%.", "A harder search from other starts, begun on another potential, was made for 24 random cases of this sort. It changed none of 31 barriers by over 0.03 eV, and 2 more had a value in only one of the searches. Rearranged structures are only met by chance, and it met one over 0.1 eV below the usual search's lowest in 1 of those cases. In one its lowest site was 1.6 eV (20%) higher.", "In 15 random cases on flat metals, two more layers with a finer k-mesh and more vacuum changed barriers by a mean of 0.01 eV (2% of their mean size) and at most 0.03 eV, and adsorption energies by a mean of 0.04 eV (1% or less of their mean size) and at most 0.14 eV. In 1 case the larger cell gave no barrier. In one more the two cells' lowest sites were unlike structures, 2.8 eV apart.", "In 11 random cases on flat metals, a wider cell changed barriers by a mean of 0.01 eV (3% of their mean size) and at most 0.07 eV, and adsorption energies by a mean of 0.04 eV (1% of their mean size) and at most 0.11 eV. In one more the two cells' lowest sites were unlike structures, 1.1 eV apart."], "meanings": "An adsorption energy is from the clean slab and the free atom, and is negative where the atom binds. A barrier for hopping is the highest saddle on the lowest route that was found from the adatom's lowest site to a copy of it, less that site's energy. A structure counts as rearranged, and not as a site, if an atom of the slab has left its place, or if the adatom lies over 2 Å below where it would touch the slab from above (by covalent radii).", "energies_eV": {"barrier for hopping, in the easiest direction": {"r²SCAN+rVV10": 0.271, "PBEsol": 0.286, "RPBE": 0.262}, "adsorption energy": {"r²SCAN+rVV10": -3.768, "PBEsol": -4.542, "RPBE": -3.616}}, "agreement_between_methods": ["The barrier for hopping spans 0.024 eV among these 3 methods, or 9% of their mean size.", "The adsorption energy spans 0.926 eV among these 3 methods, or 23% of their mean size.", "They agree on the sign of each energy that more than one of them gives."], "rates_per_second": {"about": "At 25, 100, 250 and 400 °C, for crossing one copy of that saddle from the site that its barrier counts from, by transition-state theory with no tunnelling or recrossing. Every method takes r²SCAN+rVV10's prefactors, which treat the adatom alone, on a held slab, as a quantum harmonic oscillator. The prefactors haven't been checked against measurements, and an error of 0.1 eV in a barrier changes a rate 49-fold at 25 °C and 5.6-fold at 400 °C.", "hopping, in the easiest direction": {"prefactor": "2.4e12, 2.4e12, 2.4e12, 2.4e12 (from vibrations of 1.8, 2.7 and 4.3 THz at the site, and 2.2 and 3.9 THz across the saddle)", "r²SCAN+rVV10": "6.4e7, 5.3e8, 6.0e9, 2.3e10", "PBEsol": "3.6e7, 3.3e8, 4.3e9, 1.8e10", "RPBE": "9.1e7, 7.1e8, 7.3e9, 2.7e10", "fastest_over_slowest": "2.5, 2.1, 1.7, 1.5"}}, "routes_in_r²SCAN+rVV10": {"barrier for hopping, in the easiest direction": "Routes of this height span the whole plane. On the corrected potential one of them has 2 moves, of 1.8 and 0.9 Å, and advances by (1.4, -2.3) Å."}, "sites_and_saddles_in_r²SCAN+rVV10": {"lowest site": {"place": "0.3 Å from a bridge", "nearest_neighbours_A": "2 Al at 2.45, 1 Al at 2.64, 1 Al at 2.88", "height_over_the_clean_slab's_outermost_atom_A": 1.82, "most_displaced_atom_of_the_slab": "Al, by 0.31 Å", "adatom's_Hirshfeld_moment_muB": 2.03, "cell's_moment_muB": 1.83, "change_in_the_work_function_eV": -0.44, "atoms_around_the_adatom_A": "W 0.00 0.00 0.00; Al -1.44 -0.25 -1.97; Al 1.44 -0.25 -1.97; Al 0.00 2.03 -1.68; Al 0.00 -2.42 -1.57; Al -2.74 2.11 -1.81; Al 2.74 2.11 -1.81; Ru 0.00 0.54 -3.98; Al -2.71 -2.60 -1.83; Al 2.71 -2.60 -1.83"}, "saddle of the hop": {"energy_over_the_lowest_site_eV": 0.271, "place": "0.5 Å from an fcc hollow (above no atom of the second layer)", "nearest_neighbours_A": "1 Al at 2.42, 2 Al at 2.58", "height_over_the_clean_slab's_outermost_atom_A": 1.88, "most_displaced_atom_of_the_slab": "Al, by 0.25 Å", "adatom's_Hirshfeld_moment_muB": 2.51, "cell's_moment_muB": 2.06, "change_in_the_work_function_eV": -0.38, "adatom's_rough_share_of_the_motion_along_the_path": 0.74, "atoms_around_the_adatom_A": "W 0.00 0.00 0.00; Al 1.01 0.58 -2.12; Al -1.73 0.52 -1.84; Al -0.42 -1.76 -1.84; Al -0.39 2.83 -1.75; Al 2.25 -1.75 -1.75; Al -3.12 -1.80 -1.89; Al 3.68 0.57 -1.87; Al 2.34 2.90 -1.87"}}, "clean_surface": {"work_function_eV": {"r²SCAN+rVV10": 4.44, "PBEsol": 4.39, "RPBE": 4.27}, "top_layer's_d_band_centre_from_the_Fermi_level_eV": {"r²SCAN+rVV10": {"Ru": -1.91}}}, "free_atom": {"moment_muB": {"r²SCAN+rVV10": 6.0, "PBEsol": 6.0, "RPBE": 6.0}, "note": "Each is that method's lowest state, while the real atom has 4 unpaired electrons (by ASE's table)."}, "notes_on_the_results": {"doubts": ["The methods give the adatom unlike spins at its lowest site, with 2.0 μB in r²SCAN+rVV10, 1.0 μB in PBEsol and 1.6 μB in RPBE."]}, "run_times": ["r²SCAN+rVV10 relaxation of a bulk metal in the DFT code (2 atoms): 12 s on 8 vCPUs (AMD EPYC).", "r²SCAN+rVV10 relaxation of a clean slab (64 atoms): 283 s on 16 vCPUs (AMD EPYC).", "search for sites and paths on the learned potential PET-MAD-S v1.6.0 (65 atoms): 369 s on 8 vCPUs (AMD EPYC).", "r²SCAN+rVV10 single points that steer the search in the DFT code, 6 runs (65 atoms): 127 to 310 s each on 16 vCPUs (AMD EPYC, Intel Xeon).", "search for sites and paths on the learned potential PET-OMat-S v1.0.0, corrected to the DFT points so far, 3 runs (65 atoms): 82 to 218 s each on 8 vCPUs (AMD EPYC, Intel Xeon).", "r²SCAN+rVV10 points that settle a minimum, and its search for lower states, in the DFT code (65 atoms): 450 s on 16 vCPUs (AMD EPYC).", "r²SCAN+rVV10 points that settle a saddle, and its search for lower states, in the DFT code (65 atoms): 516 s on 16 vCPUs (Intel Xeon).", "r²SCAN+rVV10 single point of a clean slab, with the search for lower states, in the DFT code (64 atoms): 360 s on 16 vCPUs (AMD EPYC).", "r²SCAN+rVV10 states of a free atom in the DFT code (1 atoms): 31 s on 8 vCPUs (AMD EPYC).", "r²SCAN+rVV10 single points for the adatom's vibrations in the DFT code, 2 runs (65 atoms): 528 to 744 s each on 16 vCPUs (Intel Xeon).", "PBEsol relaxation of a bulk metal in the DFT code (2 atoms): 8 s on 8 vCPUs (AMD EPYC).", "PBEsol relaxation of a clean slab, 2 runs (64 atoms): 21 to 128 s each on 16 vCPUs (AMD EPYC).", "PBEsol single point of a clean slab, with the search for lower states, in the DFT code (64 atoms): 141 s on 16 vCPUs (AMD EPYC).", "PBEsol states of a free atom in the DFT code (1 atoms): 13 s on 8 vCPUs (AMD EPYC).", "PBEsol points that settle a minimum, and its search for lower states, in the DFT code (65 atoms): 707 s on 16 vCPUs (Intel Xeon).", "PBEsol points that settle a saddle, and its search for lower states, in the DFT code (65 atoms): 387 s on 16 vCPUs (Intel Xeon 6975P-C).", "RPBE relaxation of a bulk metal in the DFT code (2 atoms): 8 s on 8 vCPUs (AMD EPYC).", "RPBE relaxation of a clean slab, 2 runs (64 atoms): 14 to 149 s each on 16 vCPUs (AMD EPYC).", "RPBE single point of a clean slab, with the search for lower states, in the DFT code (64 atoms): 157 s on 16 vCPUs (AMD EPYC).", "RPBE states of a free atom in the DFT code (1 atoms): 13 s on 8 vCPUs (AMD EPYC).", "RPBE points that settle a minimum, and its search for lower states, in the DFT code (65 atoms): 205 s on 16 vCPUs (Intel Xeon).", "RPBE points that settle a saddle, and its search for lower states, in the DFT code (65 atoms): 419 s on 16 vCPUs (Intel Xeon)."]}